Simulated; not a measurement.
{"formula": "AgHg2AlTe4", "space_group": "I-42m", "property": "point defect", "of": {"defect": "Ag on Hg's site"}, "method": {"name": "DD-RSH-CAM supercell at one k-point, with the atoms held where r²SCAN+rVV10 left them after a search in PBEsol, and corrected for its size", "program": "VASP 6.6.1, with our DFT code for the band gap and the permittivities, and pydefect 0.10.1 for the correction", "known_error": "This sort of defect wasn't checked systematically, but donors' levels deeper than 0.1 eV were 0.4 eV from measured ones on average, and anion vacancies' 0.2 eV."}, "notes": ["Charges from +1 to −3 were calculated, in a supercell of 48 atoms whose images lie 11.9 Å apart. There, at one mean-value k-point, away from Γ, VASP relaxed 13 defect structures with PBEsol, and then, with r²SCAN+rVV10, the best at each charge that the defect held. A relaxation stops, often at its first step in the second functional, once it is predicted to gain under 4 meV more in the first or 8 meV in the second, and that gain is counted. One that runs out of steps may have up to 50 meV left. The size correction (after Kumagai and Oba) uses a static permittivity of 14.5 to 18.3 by axis.", "VASP then ran DD-RSH-CAM on two of the defect's structures and on the perfect cell, with the atoms held. Those are the states that were stable in r²SCAN or might become so, with any other spin that lay lowest in PBEsol but that neither of the two could hold, and the hybrid hasn't tested any other charge. The valence-band top is the perfect cell's highest level, moved by r²SCAN's step from its k-point to the true top, and the gap of 1.2 eV is DD-RSH-CAM's by our DFT code. These values leave out spin–orbit coupling, which narrows the ground state's gap by 0.21 eV. DD-RSH-CAM's share of exact exchange falls from 100% at short range to 10% at long range, which is the inverse of the crystal's electronic permittivity, and is half way between at 0.4 Å.", "Where Ag has a partly filled d or f shell, its levels are less sure, since its structures and spins come from semilocal functionals, and a hybrid too can misplace such a shell.", "Only the nearest neighbours are listed, so longer bonds may be left out.", "The remaining notes are on the crystal's structure and ground state.", "The ground state's two gaps alone don't show whether spin–orbit coupling has inverted the bands.", "r²SCAN+rVV10 puts Cu's and Ag's filled d levels too high, so such a compound's gap is typically 0.6 to 1.1 eV too narrow, and can close.", "With spin–orbit coupling a gap in r²SCAN+rVV10 is usually too narrow, unless the bands are inverted, so it needn't be nearer the real one than the gap without."], "caution": "Some of these results are doubtful; see the notes after them.", "values": {"host_band_gap_eV": 1.21, "stable_charges": [0, -1], "transition_levels": [{"charges": "0/-1", "above_valence_band_eV": null, "below_conduction_band_eV": null}]}, "structure": {"cell": {"a": 6.433, "c": 12.531}, "sites": [["Ag", "2a", 0, 0, 0], ["Hg", "4d", 0, 0.5, 0.25], ["Al", "2b", 0, 0, 0.5], ["Te", "8i", 0.2401, 0.2401, 0.3834]], "relaxed_in": "r²SCAN+rVV10", "starting_structure": "a calculated one from the Alexandria database"}, "ground_state": {"method": "r²SCAN+rVV10", "program": "our DFT code", "energy_above_hull_meV_per_atom": 2, "magnetic_order": "none"}, "notes_on_the_results": {"notes": ["A carrier is widely spread in the hybrid. In so small a cell its exchange with itself and the size correction then make its level too deep, so that isn't settled. In our tests such acceptors came out 0.15 to 0.35 eV deeper than measured.", "As the Fermi level rises through the gap, the defect's charge goes from 0 to −1. (0/−1) isn't settled, and came out 0.18 eV above the valence-band top and 1.04 eV below the conduction-band bottom. No positive state was found to be stable in the gap.", "Counting from the valence-band top, the study from r²SCAN+rVV10's energies, in HSE06's gap of 1.0 eV, has (0/−1) at 0.05 eV. That puts (0/−1) 0.92 eV below HSE06's conduction-band bottom.", "At a charge of −1, it has 4 Te at 2.75 Å, where Hg had 4 Te at 2.82 Å. At a charge of 0, with one unpaired electron and 39% of the atoms' spin on five Te, it has 4 Te at 2.75 Å, where Hg had 4 Te at 2.82 Å.", "At a charge of 0 a carrier has a wide orbital, which in so small a cell gains up to 0.15 eV too much by exchange with itself, so it may be bound that much less."]}, "run_times": {"this_property": ["Our DFT code, r²SCAN DFPT permittivity and Born charges with their ground state (8 atoms, 147 k-points, further k-points of its own for the field's response): 45 s on 16 vCPUs (AMD EPYC).", "Our DFT code, RPA@r²SCAN dielectric matrix at one q-point with its ground state (8 atoms, 4 k-points, 1,082 empty bands, 150 eV screening cutoff): 28 s on 16 vCPUs (AMD EPYC).", "Our DFT code, DD-RSH-CAM single point (8 atoms, 75 k-points): 78 s on 16 vCPUs (AMD EPYC).", "Our DFT code, DD-RSH-CAM's screened stand-in single point with band energies (8 atoms, 75 k-points, bands at 2 k-points): 1.7 min on 16 vCPUs (AMD EPYC).", "Our DFT code, r²SCAN single point, 2 runs (8 atoms): 5 s (32 k-points) and 15 s (147 k-points) on 4 vCPUs (AMD EPYC).", "Our DFT code, r²SCAN single point with band energies, 3 runs (8 atoms): from 11 s (75 k-points, bands at 4 k-points) to 24 s (5×5×5 k-mesh, bands at 61 k-points) on 4 vCPUs (AMD EPYC), summing to 50 s.", "Our DFT code, HSE06 single point with band energies (8 atoms, 75 k-points, bands at 2 k-points): 68 s on 16 vCPUs (AMD EPYC).", "Our DFT code, HSE06 single point (8 atoms, 75 k-points): 53 s on 16 vCPUs (AMD EPYC).", "Our DFT code, r²SCAN DFPT Γ-point phonons, permittivity and Born charges with their ground state (8 atoms, 147 k-points, further k-points of its own for the field's response): 84 s on 16 vCPUs (AMD EPYC).", "pydefect, finite-size charge corrections, 13 runs: 2 to 3 s each on 4 vCPUs (AMD EPYC), summing to 31 s.", "Its runs, timed or not, include those on the perfect crystal, and the semilocal search for the defect's structures."]}}